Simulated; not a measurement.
{"formula": "CaScPd2Al4", "space_group": "Amm2", "property": "relaxed structure and formation energy", "method": {"name": "r²SCAN", "program": "dft", "known_error": "On alloys and other crystals with few anions or none in our tests, it missed measured formation enthalpies by 0.05 eV per atom and volumes by 1.5% on average. Its competing phases and elements may have used any of our builds. Put on one zero, their energies agreed within 0.13 meV per atom in nine of ten, but about one magnetic run in fifty ended in another state."}, "notes": ["A learned potential took the relaxation's first steps, and DFT finished it. No distortion of lower symmetry was looked for, except any that an order of spins or orbitals brings, so the crystal may be unstable against one.", "The hull is built from a list of measured and predicted phases of these elements, in the same method. Most of those were relaxed by a learned potential and then loosely by DFT, which in a few left the potential's cell as it was.", "In our tests the cohesive energies of 22 transition metals missed by 0.4 eV per atom on average, and a compound carries its elements' errors in proportion.", "The states at the Fermi level are averaged over about 0.1 eV.", "A label such as Pd1 counts that element's sites, in the structure's order.", "Our list of phases has no other structure of this formula, so none was compared."], "structure": {"cell": {"a": 7.008, "b": 4.234, "c": 9.879}, "sites": [["Ca", "2a", 0, 0, 0], ["Sc", "2b", 0.5, 0, 0.1377], ["Pd", "2a", 0, 0, 0.2806], ["Pd", "2b", 0.5, 0, 0.8588], ["Al", "4c", 0.2028, 0, 0.7128], ["Al", "4c", 0.3087, 0, 0.4218]], "relaxed_in": "r²SCAN", "before_relaxation": {"source": "a calculated one from the Open Quantum Materials Database", "space_group": "Amm2", "cell": {"a": 7.016, "b": 4.251, "c": 9.889}, "sites": [["Ca", "2a", 0, 0, 0], ["Sc", "2b", 0.5, 0, 0.1411], ["Pd", "2a", 0, 0, 0.2821], ["Pd", "2b", 0.5, 0, 0.8597], ["Al", "4c", 0.2024, 0, 0.7115], ["Al", "4c", 0.3085, 0, 0.4265]]}}, "values": {"formation_energy_eV_per_atom": -0.726, "energy_above_hull_meV_per_atom": 31, "cohesive_energy_eV_per_atom": 4.31, "band_gap_eV": 0.0, "states_at_fermi_level_per_eV_per_atom": 0.5, "unenhanced_sommerfeld_coefficient_mJ_per_K2_per_mol_of_atoms": 1.18, "density_g_per_cm3": 4.6, "volume_Å3_per_atom": 18.32, "magnetic_order": "none", "dimensions_of_bonding": 3, "is_polar": true, "nearest_neighbours_Å": {"Pd–Al": 2.53, "Sc–Pd": 2.76, "Ca–Pd": 2.77}, "neighbours": {"Ca": "3 Pd (1 at 2.77 and 2 at 3.03 Å) and 10 Al (4 at 3.12, 2 at 3.17 and 4 at 3.30 Å)", "Sc": "3 Pd (1 at 2.76 and 2 at 3.04 Å) and 10 Al (4 at 3.06, 2 at 3.11 and 4 at 3.29 Å)", "Pd1": "6 Al (2 at 2.57 and 4 at 2.64 Å) and 3 Ca (1 at 2.77 and 2 at 3.03 Å)", "Pd2": "6 Al (2 at 2.53 and 4 at 2.58 Å) and 3 Sc (1 at 2.76 and 2 at 3.04 Å)", "Al1": "3 Pd (1 at 2.53 and 2 at 2.64 Å), 4 Al (1 at 2.84, 1 at 2.97 and 2 at 3.05 Å), 2 Sc at 3.06 Å and 3 Ca (1 at 3.17 and 2 at 3.30 Å)", "Al2": "3 Pd (1 at 2.57 and 2 at 2.58 Å), 4 Al (1 at 2.68, 1 at 2.97 and 2 at 3.05 Å), 3 Sc (1 at 3.11 and 2 at 3.29 Å) and 2 Ca at 3.12 Å"}, "shortest_distances_of_other_pairs_Å": {"Ca–Sc": 3.76}, "lowest_mixture_of_other_formulas": [{"formula": "CaPd2Al3", "space_group": "P6/mmm", "share_of_atoms": 0.375, "formation_energy_eV_per_atom": -0.808}, {"formula": "Sc2PdAl3", "space_group": "P6_3/mmc", "share_of_atoms": 0.375, "formation_energy_eV_per_atom": -0.743, "structure_is_from": "OQMD"}, {"formula": "CaPdAl2", "space_group": "Cmcm", "share_of_atoms": 0.25, "formation_energy_eV_per_atom": -0.702, "structure_is_by_analogy": true}], "energy_above_that_mixture_meV_per_atom": 31}, "notes_on_the_results": {"notes": ["The formation energy is relative to fcc Ca, hcp Sc (ferromagnetic in r²SCAN, unlike the real metal; the moments lower that metal by about 40 meV per Sc atom), fcc Pd (ferromagnetic in r²SCAN, unlike the real metal; the moments lower that metal by about 10 meV per Pd atom) and fcc Al.", "No lower state came from starting with parallel or opposed spins."]}, "run_times": {"relaxation_and_ground_state": ["The learned potential PET-MAD, first guess at the structure, which DFT may not use (8 atoms): 10 s on 4 vCPUs (AMD EPYC).", "r²SCAN single point, 8 runs (8 atoms): from 11 s (72 k-points, spin-polarised) to 24 s (600 k-points) on 4 vCPUs (AMD EPYC), summing to 2.0 min.", "r²SCAN single point, 4 runs (16 atoms, spin-polarised, light settings): from 13 s (120 k-points) to 21 s (150 k-points) on 16 vCPUs (AMD EPYC), summing to 65 s.", "r²SCAN relaxation (8 atoms, 300 k-points, 5 steps): 10 s on 16 vCPUs (AMD EPYC).", "r²SCAN single point with band energies (8 atoms, 288 k-points, bands at 261 k-points): 10 s on 16 vCPUs (AMD EPYC).", "Together these used 31 vCPU-minutes."]}}